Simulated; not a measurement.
{"formula": "SrScPd2Al4", "space_group": "Amm2", "property": "orbital make-up of the electronic states", "method": {"name": "r²SCAN, with Löwdin's projections of the states", "program": "our DFT code", "known_error": "In our tests on 61 crystals, our DFT code and VASP agreed within 0.05 eV on a centre and 1 point on a share nine times in ten, but another choice of orbitals often changes a share by 10 to 60% of itself, and typically moves a centre by 0.1 eV, or by 0.3 for an early metal's d and 0.7 for a metal's p."}, "notes": ["Our DFT code projects the states on free atoms' orbitals, made orthogonal by Löwdin's method, and our own script averages over energy, so counts and shares are approximate.", "A shell's centre is the mean energy of the middle 80% of its filled states, over all its element's atoms, and its marks are the means around their 10% and 90% points. Its count includes its share of the bonds, so a formally empty shell has one too.", "Energies are from the Fermi level, and states are counted down to −12 eV, or −17 for Sc 3d and Al 3p. A shell may have gaps between its marks, so its centre is a mean and needn't be a level. Weight in a distant band can pull a mark far out, and the centre too.", "Densities of states are of both spins, and are converged to about 5%, except beside narrow peaks and in dips. Those at the Fermi level are averaged over about 0.1 eV, so beside a steep edge they take in its tail.", "The rest of the states lies in shells that aren't named, such as most elements' outer s, or in no orbital, as between the atoms. Most metals' empty p shells aren't projected on, so their neighbours' counts and shares take in part of that weight.", "The empty d shell of Sr is projected on for the shares, and not for the counts.", "The d shells of Sr and Sc are wide enough to take in part of the neighbours' states, so their weight in the filled states and at the Fermi level can be too high."], "values": {"filled_shells": {"Sc 3d": {"electrons_per_atom": 1.7, "centre_eV": -1.77, "lower_mark_eV": -5.2, "upper_mark_eV": -0.2}, "Pd 4d": {"electrons_per_atom": 9.3, "centre_eV": -4.0, "lower_mark_eV": -5.2, "upper_mark_eV": -2.7}, "Al 3p": {"electrons_per_atom": 2.4, "centre_eV": -2.77, "lower_mark_eV": -6.2, "upper_mark_eV": -0.5}}, "states_at_the_fermi_level_per_eV_per_atom": 0.55, "mean_states_per_eV_per_atom_in_ranges_from_the_fermi_level": {"−1.5 to 0 eV": 0.48, "−0.3 to 0 eV": 0.43, "0 to 0.3 eV": 0.55, "0 to 1.5 eV": 0.52}, "shares_at_the_fermi_level_percent": {"Al 3p": 42, "Sc 3d": 26, "Sr 4d": 12, "Pd 4d": 6, "the rest": 14}, "states_at_the_fermi_level_per_eV_per_atom_of_its_element": {"Sr 4d": 0.53, "Sc 3d": 1.16, "Pd 4d": 0.13, "Al 3p": 0.46}}, "structure": {"cell": {"a": 7.162, "b": 4.249, "c": 10.163}, "sites": [["Sr", "2a", 0, 0, 0], ["Sc", "2b", 0.5, 0, 0.1277], ["Pd", "2a", 0, 0, 0.2785], ["Pd", "2b", 0.5, 0, 0.8523], ["Al", "4c", 0.2076, 0, 0.714], ["Al", "4c", 0.3141, 0, 0.4078]], "relaxed_in": "r²SCAN", "starting_structure": "a calculated one from the Open Quantum Materials Database"}, "ground_state": {"method": "r²SCAN", "program": "our DFT code", "energy_above_hull_meV_per_atom": 91, "magnetic_order": "none"}, "notes_on_the_results": {"notes": ["Within 1.5 eV of the Fermi level the density of states, per eV and atom and averaged over about 0.1 eV, is highest (0.88) at +1.30 eV. Within 1.5 eV of the Fermi level it is lowest (0.22) at +0.70 eV."]}, "run_times": {"this_property": ["Our DFT code, r²SCAN single point with density of states, 2 runs (8 atoms, 405 k-points, 2,601-point k-mesh for the density of states): 29 to 30 s each on 16 vCPUs (AMD EPYC).", "Of these, the runs added for the analysis of the shells (methods run: r²SCAN) used 8.0 vCPU-minutes.", "Of these, the runs added for the analysis of the Fermi level (methods run: r²SCAN) used 7.7 vCPU-minutes.", "A calculation may also rest on runs that weren't added for it."]}}